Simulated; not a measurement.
{"formula": "Lu2BiO2", "space_group": "I4/mmm", "property": "vacancy", "of": {"defect": "Bi vacancy", "charge": 0}, "method": {"name": "r²SCAN supercell, relaxed in a fixed cell", "program": "dft", "known_error": "In 25 pure metals the vacancy's energy was 0.3 eV from the measured one on average and up to 1.1 eV off; no alloy or metallic compound was checked, and of magnetic compounds only two oxides, whose O vacancies were 0.3 and 0.9 eV too high."}, "notes": ["It is in a supercell of 60 atoms that repeats every 10.7 Å.", "Its cell was run without spin, so no moment was looked for.", "In the compound the chemical potential of Bi is at most its element's, and wherever it is lower, the vacancy costs less by as much.", "The values leave out spin–orbit coupling."], "caution": "Some of these results are doubtful; see the notes after them.", "structure": {"cell": {"a": 3.791, "c": 13.222}, "sites": [["Lu", "4e", 0, 0, 0.3313], ["Bi", "2a", 0, 0, 0], ["O", "4d", 0, 0.5, 0.25]], "relaxed_in": "r²SCAN", "starting_structure": "a guess, made by putting other elements into another crystal's structure, and relaxing or resizing it with learned potentials"}, "values": {"formation_energy_with_its_atom_put_in_its_element_eV": 1.08, "the_same_with_no_atom_moved_eV": 1.61, "element_as": "rhombohedral Bi (space group R-3m)", "change_of_net_moment_muB": null}, "ground_state": {"method": "r²SCAN", "program": "dft", "energy_above_hull_meV_per_atom": 0, "magnetic_order": "none"}, "notes_on_the_results": {"notes": ["The energy with no atom moved is rough, since it adds the gain by relaxing as found on the relaxation's coarser k-points.", "Relaxing moves the nearest atoms: 8 Lu by 0.02 Å outwards on average; 4 Bi by 0.10 Å inwards; 8 O by 0.10 Å inwards.", "The final run's finer k-points lowered the vacancy's energy by 0.36 eV, which is included. One Bi lies 7.1 Å away, about as far as the supercell reaches, yet its bond to one Bi, which is 7.1 Å from the defect, goes from 3.79 to 3.61 Å. So the distortion may be that of the defect and its copies together, and a lone one's may differ. A learned potential (PET-OMat) gave DFT its first guess, and found no other low minimum by pushing the atoms around this vacancy."]}, "run_times": {"this_property": ["The learned potential PET-OMat, relaxations of a supercell with a vacancy (59 atoms, 1 defect position): 75 s on 16 vCPUs (AMD EPYC).", "r²SCAN relaxation in a fixed cell, 2 runs (16 k-points): 24 s (59 atoms, 6 steps) and 56 s (60 atoms, 5 steps) on 16 vCPUs (Intel Xeon).", "r²SCAN single point, 3 runs: from 30 s (59 atoms, 16 k-points) to 2.8 min (59 atoms, 144 k-points) on 16 vCPUs (Intel Xeon), summing to 3.9 min.", "r²SCAN single point (5 atoms, 192 k-points): 7 s on 4 vCPUs (Intel Xeon).", "Together these used 1.7 vCPU-hours.", "Its runs, timed or not, include those on the perfect crystal, but not any shared ones behind its element's energy."]}}